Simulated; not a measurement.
{"formula": "La3Fe2Si4", "space_group": "C2/m", "property": "orbital make-up of the electronic states", "method": {"name": "r²SCAN, with Löwdin's projections of the states", "program": "our DFT code", "known_error": "In our tests on 61 crystals, our DFT code and VASP agreed within 0.05 eV on a centre and 1 point on a share nine times in ten, but another choice of orbitals often changes a share by 10 to 60% of itself, and typically moves a centre by 0.1 eV, or by 0.3 for an early metal's d and 0.7 for a metal's p."}, "notes": ["Our DFT code projects the states on free atoms' orbitals, made orthogonal by Löwdin's method, and our own script averages over energy, so counts and shares are approximate.", "A shell's centre is the mean energy of the middle 80% of its filled states, over all its element's atoms, and its marks are the means around their 10% and 90% points. Its count includes its share of the bonds, so a formally empty shell has one too.", "Energies are from the Fermi level, and states are counted down to −12 eV, or −17 for La 5d and Si 3p. A shell may have gaps between its marks, so its centre is a mean and needn't be a level. Weight in a distant band can pull a mark far out, and the centre too.", "Densities of states are of both spins, and are converged to about 5%, except beside narrow peaks and in dips. Those at the Fermi level are averaged over about 0.1 eV, so beside a steep edge they take in its tail.", "The rest of the states lies in shells that aren't named, such as most elements' outer s, or in no orbital, as between the atoms. Most metals' empty p shells aren't projected on, so their neighbours' counts and shares take in part of that weight.", "The d shell of La is wide enough to take in part of the neighbours' states, so its weight in the filled states and at the Fermi level can be too high.", "The f shell of La is empty in the free atom, so its count is mixed in from other states, and its weight in the filled states and at the Fermi level depends much on the projection.", "The remaining notes are on the crystal's structure and ground state.", "r²SCAN puts the magnetic metals Cr, Fe and Co too low in energy beside many of their compounds, so one that has been made can seem unstable, most of all where that element is among its competing phases.", "r²SCAN can give a metal moments that are too large, or that the real one lacks, and can choose the wrong order."], "structure": {"cell": {"a": 11.708, "b": 4.122, "c": 8.369, "beta": 109.48}, "sites": [["La", "2a", 0, 0, 0], ["La", "4i", 0.3915, 0, 0.3173], ["Fe", "4i", 0.2971, 0, 0.6471], ["Si", "4i", 0.1224, 0, 0.399], ["Si", "4i", 0.2774, 0, 0.9288]], "relaxed_in": "r²SCAN", "starting_structure": "a guess, made by putting other elements into a structure that a learned potential had relaxed, and scaling its cell"}, "values": {"filled_shells": {"La 5d": {"electrons_per_atom": 2.3, "centre_eV": -2.38, "lower_mark_eV": -7.3, "upper_mark_eV": -0.4}, "La 4f": {"electrons_per_atom": 0.2, "centre_eV": -1.71, "lower_mark_eV": -5.0, "upper_mark_eV": -0.3}, "Fe 3d": {"electrons_per_atom": 6.7, "centre_eV": -2.47, "lower_mark_eV": -3.9, "upper_mark_eV": -0.6}, "Si 3p": {"electrons_per_atom": 2.9, "centre_eV": -2.65, "lower_mark_eV": -5.4, "upper_mark_eV": -0.9}}, "states_at_the_fermi_level_per_eV_per_atom": 0.42, "mean_states_per_eV_per_atom_in_ranges_from_the_fermi_level": {"−1.5 to 0 eV": 0.71, "−0.3 to 0 eV": 0.52, "0 to 0.3 eV": 0.49, "0 to 1.5 eV": 0.69}, "shares_at_the_fermi_level_percent": {"La 5d": 42, "Fe 3d": 28, "Si 3p": 17, "La 4f": 5, "the rest": 8}, "states_at_the_fermi_level_per_eV_per_atom_of_its_element": {"La 5d": 0.53, "La 4f": 0.065, "Fe 3d": 0.53, "Si 3p": 0.16}}, "ground_state": {"method": "r²SCAN", "program": "our DFT code", "energy_above_hull_meV_per_atom": 78, "magnetic_order": "antiferromagnetic"}, "notes_on_the_results": {"notes": ["Within 1.5 eV of the Fermi level the density of states, per eV and atom and averaged over about 0.1 eV, is highest (0.88) at −0.90 eV. Within 1.5 eV of the Fermi level it is lowest (0.42) at the Fermi level."]}, "run_times": {"this_property": ["Our DFT code, r²SCAN single point with density of states (18 atoms, 180 k-points, 864-point k-mesh for the density of states, spin-polarised): 4.2 min on 16 vCPUs (AMD EPYC)."]}}